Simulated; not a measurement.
{"formula": "Cd2TeSe", "space_group": "P3m1", "property": "quasiparticle band gap", "method": {"name": "G₀W₀ from r²SCAN, without phonons or spin–orbit coupling, but for the values that name the coupling", "program": "dft", "known_error": "In our tests on 16 semiconductors with heavy atoms, none an oxide, G₀W₀ from r²SCAN missed the measured band gap by 0.2 eV on average without spin–orbit coupling, and by 0.13 with it."}, "notes": ["For the gap with spin–orbit coupling, each band edge is moved as the coupling moves it in r²SCAN.", "The DFT code gives the quasiparticle levels, and our own scripts extrapolate them in plane waves and k-points and interpolate them onto a denser mesh of k-points."], "caution": "The crystal's structure or ground state is in some doubt; see the notes after the results.", "structure": {"cell": {"a": 4.459, "c": 7.303}, "sites": [["Cd", "1a", 0, 0, 0], ["Cd", "1b", "1/3", "2/3", 0.4678], ["Te", "1a", 0, 0, 0.613], ["Se", "1b", "1/3", "2/3", 0.1059]], "relaxed_in": "r²SCAN+rVV10", "starting_structure": "a calculated one from the Materials Project"}, "values": {"band_gap_eV": 1.31, "gap_type": "direct", "valence_top_at": "Γ", "conduction_bottom_at": "Γ", "least_direct_gap_eV": 1.31, "numerical_error_eV": 0.07, "quasiparticle_weight_at_valence_top": 0.76, "quasiparticle_weight_at_conduction_bottom": 0.79, "gap_between_the_same_states_in_r²SCAN_eV": 0.69, "gap_between_the_same_states_with_bare_exchange_eV": 5.9, "band_gap_with_spin_orbit_eV": 1.06, "least_direct_gap_with_spin_orbit_eV": 1.06}, "ground_state": {"method": "r²SCAN+rVV10", "program": "dft", "energy_above_hull_meV_per_atom": 21, "band_gap_eV": 0.64, "band_gap_with_spin_orbit_eV": 0.39, "magnetic_order": "none"}, "notes_on_the_results": {"notes": ["G₀W₀ starts from r²SCAN without rVV10, whose gap on this structure is 0.69 eV.", "On 144 k-points, with the screening and the empty bands cut off at 100 eV, G₀W₀'s gap is an unconverged 1.18 eV. Extrapolating the mesh, from 64 and 144 points, changes that by +0.06 eV. Extrapolating the basis, by runs with harder PAW files and cutoffs of up to 260 eV on a coarser mesh, and by a remainder that is fitted to higher cutoffs in small cells, changes it by +0.06 eV. The numerical error is about ±0.07 eV, mostly from the k-mesh.", "The remaining notes are on the crystal's structure and ground state.", "Another structure of this formula, one from the Materials Project in space group P-4m2, lies 6 meV per atom below the crystal."]}, "run_times": {"this_property": ["G₀W₀@r²SCAN quasiparticle energies with their ground state, 5 runs (4 atoms): from 12 s (2×2×2 k-mesh, 322 bands, 100 eV screening cutoff) to 63 s (2×2×2 k-mesh, 1,233 bands, 260 eV screening cutoff) on 4 vCPUs (AMD EPYC), summing to 2.6 min.", "G₀W₀@r²SCAN quasiparticle energies with their ground state (4 atoms, 144 k-points, 322 bands, 100 eV screening cutoff): 31 s on 16 vCPUs (AMD EPYC).", "r²SCAN+rVV10 single point with band energies (4 atoms, 240 k-points, bands at 27 k-points): 12 s on 4 vCPUs (AMD EPYC).", "r²SCAN single point, 2 runs (4 atoms): 4 s (100 k-points) and 7 s (375 k-points) on 4 vCPUs (AMD EPYC).", "r²SCAN single point with band energies, 2 runs (4 atoms, 240 k-points): 5 s (bands at 3 k-points) and 13 s (bands at 139 k-points) on 4 vCPUs (AMD EPYC).", "r²SCAN+SOC single point with band energies (4 atoms, 144 k-points, with a search for the band edges over many further k-points): 14 s on 16 vCPUs (AMD EPYC).", "Together these used 25 vCPU-minutes."]}}